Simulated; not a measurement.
{"material": "amorphous SiO₂/largely crystalline HfO₂ with an oxide layer of 75% Sr and 25% Ga", "family": "dipole layers between amorphous silica and largely crystalline hafnia", "design": {"dopant": "Sr", "codopant": "Ga", "share": 25}, "added_cations_1e14_per_cm2": {"Ga": 1.81, "Sr": 5.44}, "method": "Learned potentials made this structure. NEP89 quenched the two films, and PET-MAD relaxed them, and then, with every mass set to 25 u, melted the middle of the stack at 5000 K, held it at 3200 K for 4.5 ps, cooled it to 1400 K in 9 ps and then to 100 K, and relaxed it. r²SCAN at 500 eV (PAW, Γ point, dipole correction) then relaxed it for up to 12 steps, towards 0.12 eV/Å. Atoms tagged 0 stayed where the potentials put them, and those tagged 2 moved as one body. The undoped stacks' and crystalline oxides' values were calculated beforehand in the DFT code, with the same PAW files. A threshold shift is the vacuum step of a blank, which is the same stack with a layer of HfO₂, less this stack's.", "check_against_measurements": "This method missed its check: for six elements, differences between mean shifts were 0.32 V off, where 0.25 was allowed and predicting no change gives 0.44. That supports a large change's direction, and not its size. The other quantities are unchecked. No measured shift was compared for Ga. Measured with Sr alone, in other stacks: the most negative of five caps of unknown dose (Kirsch et al., Applied Physics Letters, 2008), whose shifts were 0.25 to 0.6 V in size (Sivasubramani et al., VLSI Symposium 2007).", "limits": "There is no silicon channel, gate metal or fixed charge, and the layer was put at the interface by hand. The potentials have no explicit long-range electrostatics. PET-MAD's energies favour large dipoles more than r²SCAN's do, so it probably exaggerates differences between layers. The slab's free faces can set its gap. The melt's height is fixed by an assumed volume for each oxide, which the added thickness mostly repeats.", "note": "This is one small glass. Its step scatters from glass to glass by 0.6 to 1.2 V, depending on the layer, so only the mean of many is a prediction. A state's shares are as the DFT code divides it among the atoms, and another division would give other shares.", "zero_of_the_shifts": "The blank only adds HfO₂ to HfO₂, which should shift nothing, yet its vacuum step lies 0.26 ± 0.05 V from that of the stack with no layer, for an unknown cause. So the zero of these shifts is unsure by about that much, and those from the blank were mostly more negative than the measured ones.", "threshold_shift_of_all_cells_V": {"mean": -0.777, "standard_error": 0.074, "cells": 128, "mean_from_the_stack_with_no_layer": -0.512}, "r2SCAN": {"vacuum_step_hafnia_less_silica_eV": -1.456, "slab_gap_eV": 3.689, "highest_filled_state_shares": {"Si": 0.05, "O": 0.94, "Hf": 0.0, "Sr": 0.01, "Ga": 0.0}, "lowest_empty_state_shares": {"Si": 0.0, "O": 0.4, "Hf": 0.59, "Sr": 0.01, "Ga": 0.0}, "threshold_shift_V": 0.083, "largest_force_left_eV_per_angstrom": 0.065, "dopants": {"Ga": {"effective_coordination_number": 4.34, "oxygen_bond_angstrom": 1.904, "share_of_its_oxygens_on_Si": 0.33, "share_of_its_oxygens_on_Hf": 0.78}, "Sr": {"effective_coordination_number": 5.24, "oxygen_bond_angstrom": 2.544, "share_of_its_oxygens_on_Si": 0.59, "share_of_its_oxygens_on_Hf": 0.52}}, "Si_O_Si_bridges": 39, "oxygens_on_one_Si": 18, "O_O_bonds": 0}, "structure_from_the_learned_potentials": {"cell_angstrom": [10.5, 10.5, 29.0], "elements": "Si Si Si O Si O Si O O O O Si Si Si Si O O Si O Si Si O O Si O Si O O Si O O Si O Si O Si Si O Si Si Si O O O O O O O O Si O O O O Si O O O O O O O O O O O O O O O O O O Hf Hf O O O O O O O O O Hf O O O O O O O O Hf O O O Hf O Hf O O Hf O Hf Hf Hf O O O Hf O O Hf Hf O O Hf O O Hf Hf O O O Hf Hf O O Hf Hf O Hf O O O O Hf Hf O O Hf O O O Sr Sr O O O O Sr Ga O Ga O Sr Sr O Sr O", "tags": "10111100011101110101110110100110100001000111000001010100100100000101011121111211211122212221211122121122112222222211222211212111121121211212122111111111111111111", "positions_angstrom": [[3.689, 5.778, 11.139], [4.583, 10.281, 6.152], [6.152, 7.123, 11.25], [0.909, 0.736, 11.089], [1.623, 8.4, 15.598], [8.308, 4.1, 10.122], [7.96, 3.932, 8.538], [3.571, 0.845, 5.394], [2.392, 4.998, 7.656], [0.43, 2.847, 13.451], [5.896, 6.886, 9.657], [8.086, 3.553, 16.246], [2.43, 1.911, 5.911], [6.641, 8.745, 14.995], [4.636, 2.895, 10.596], [3.024, 0.194, 12.532], [4.439, 0.126, 7.755], [10.081, 4.138, 13.777], [9.932, 1.533, 7.411], [8.437, 5.308, 11.206], [10.053, 10.367, 10.74], [4.654, 6.873, 11.87], [4.771, 2.489, 8.933], [2.526, 0.972, 11.202], [4.605, 4.499, 10.708], [3.667, 1.329, 8.557], [3.104, 6.435, 9.766], [2.744, 3.464, 5.483], [8.448, 7.494, 6.709], [1.461, 7.062, 16.546], [5.66, 8.604, 16.297], [3.612, 7.319, 6.439], [2.533, 5.418, 12.18], [7.721, 10.218, 5.971], [0.664, 5.128, 5.79], [2.115, 6.365, 8.488], [6.062, 6.389, 8.178], [7.516, 2.0, 16.262], [2.249, 4.91, 6.032], [8.604, 1.15, 8.264], [9.87, 1.815, 5.807], [3.106, 0.448, 9.794], [10.479, 8.892, 10.116], [9.144, 6.666, 10.563], [9.361, 3.34, 5.469], [0.924, 1.578, 5.342], [7.606, 2.42, 8.079], [9.434, 7.773, 7.987], [8.337, 8.736, 5.669], [9.987, 7.486, 9.444], [4.711, 6.505, 7.318], [2.367, 1.099, 15.071], [7.852, 10.403, 7.583], [9.292, 10.185, 12.108], [9.651, 4.77, 6.213], [9.295, 4.494, 7.786], [0.697, 6.457, 9.225], [6.132, 10.405, 5.626], [3.072, 6.178, 5.383], [7.035, 5.813, 11.761], [4.128, 8.732, 5.853], [7.008, 7.414, 7.403], [8.808, 6.131, 5.879], [6.715, 4.896, 8.167], [2.352, 7.602, 7.449], [3.06, 8.698, 14.929], [8.712, 0.802, 5.227], [3.072, 2.513, 11.226], [2.51, 1.845, 7.538], [9.056, 0.724, 9.753], [6.833, 8.496, 11.491], [9.42, 4.869, 12.42], [8.605, 1.701, 23.699], [3.43, 6.887, 19.586], [8.466, 10.478, 19.625], [6.884, 4.646, 16.322], [4.58, 7.081, 18.013], [8.575, 3.452, 21.745], [0.48, 8.359, 14.453], [2.003, 1.093, 18.64], [0.921, 8.687, 23.773], [7.408, 8.664, 19.763], [7.255, 4.836, 19.573], [2.209, 5.637, 18.691], [4.73, 5.189, 22.229], [8.609, 8.693, 23.709], [8.572, 10.44, 21.753], [9.72, 7.116, 18.112], [5.85, 3.443, 21.933], [3.36, 1.694, 23.711], [8.578, 6.951, 21.743], [4.582, 10.389, 18.055], [0.605, 6.946, 21.944], [5.698, 3.469, 19.627], [10.101, 1.261, 15.928], [9.788, 5.168, 20.11], [3.361, 8.684, 23.699], [7.319, 6.942, 23.325], [9.631, 10.203, 18.009], [9.985, 5.197, 22.23], [8.862, 3.946, 14.866], [7.084, 6.987, 17.855], [7.314, 3.447, 23.325], [3.326, 6.923, 21.751], [8.328, 6.731, 19.496], [3.35, 10.472, 19.602], [9.985, 8.692, 22.242], [3.32, 10.446, 21.754], [3.321, 3.434, 21.745], [3.359, 5.18, 23.705], [9.986, 1.695, 22.237], [0.918, 1.695, 23.767], [0.916, 5.195, 23.763], [7.317, 10.444, 23.333], [5.917, 8.707, 18.361], [1.784, 3.513, 16.797], [0.598, 3.445, 21.947], [2.07, 10.441, 23.342], [6.17, 8.69, 23.757], [0.599, 10.442, 21.959], [8.825, 3.452, 19.539], [5.709, 6.283, 16.364], [6.164, 5.194, 23.754], [7.142, 10.45, 17.86], [8.606, 5.201, 23.696], [0.442, 8.645, 18.378], [5.7, 1.379, 17.151], [9.054, 3.687, 17.552], [7.229, 2.088, 19.468], [2.069, 6.937, 23.336], [3.905, 10.366, 14.329], [2.205, 8.638, 19.37], [4.729, 1.694, 22.235], [9.912, 8.903, 20.135], [6.167, 1.7, 23.758], [9.785, 1.702, 20.091], [4.643, 8.719, 20.086], [4.737, 8.688, 22.232], [1.388, 1.516, 16.707], [5.844, 10.444, 21.948], [4.453, 1.745, 20.16], [2.069, 3.441, 23.334], [5.851, 6.939, 21.934], [4.518, 5.112, 20.136], [4.991, 3.073, 17.86], [0.755, 6.9, 12.477], [0.292, 0.436, 13.751], [0.514, 5.328, 14.366], [3.915, 5.448, 15.867], [8.065, 9.513, 15.298], [6.909, 7.127, 14.837], [2.144, 3.407, 19.599], [2.348, 5.368, 16.85], [5.758, 9.555, 13.893], [8.61, 0.328, 16.501], [4.945, 1.174, 15.415], [6.942, 0.187, 11.977], [9.316, 6.671, 15.713], [5.685, 2.098, 11.446], [2.67, 3.785, 13.962], [1.301, 9.587, 16.707]]}, "structure_after_r2SCAN": {"cell_angstrom": [10.5, 10.5, 29.0], "elements": "Si Si Si O Si O Si O O O O Si Si Si Si O O Si O Si Si O O Si O Si O O Si O O Si O Si O Si Si O Si Si Si O O O O O O O O Si O O O O Si O O O O O O O O O O O O O O O O O O Hf Hf O O O O O O O O O Hf O O O O O O O O Hf O O O Hf O Hf O O Hf O Hf Hf Hf O O O Hf O O Hf Hf O O Hf O O Hf Hf O O O Hf Hf O O Hf Hf O Hf O O O O Hf Hf O O Hf O O O Sr Sr O O O O Sr Ga O Ga O Sr Sr O Sr O", "tags": "10111100011101110101110110100110100001000111000001010100100100000101011121111211211122212221211122121122112222222211222211212111121121211212122111111111111111111", "positions_angstrom": [[3.639, 5.824, 11.146], [4.583, 10.281, 6.152], [6.127, 7.125, 11.265], [0.833, 0.788, 11.036], [1.336, 8.78, 15.567], [8.298, 4.105, 10.13], [7.96, 3.932, 8.538], [3.571, 0.845, 5.394], [2.392, 4.998, 7.656], [0.343, 3.134, 13.634], [5.92, 6.91, 9.659], [7.801, 4.025, 16.217], [2.43, 1.911, 5.911], [6.387, 9.164, 14.979], [4.543, 2.958, 10.569], [2.871, 0.447, 12.579], [4.439, 0.126, 7.755], [9.969, 4.429, 13.864], [9.932, 1.533, 7.411], [8.404, 5.342, 11.188], [9.994, 10.378, 10.75], [4.627, 6.898, 11.87], [4.771, 2.489, 8.933], [2.44, 1.08, 11.152], [4.547, 4.56, 10.673], [3.667, 1.329, 8.557], [3.091, 6.492, 9.764], [2.744, 3.464, 5.483], [8.448, 7.494, 6.709], [1.121, 7.476, 16.535], [5.344, 9.098, 16.241], [3.612, 7.319, 6.439], [2.473, 5.505, 12.193], [7.721, 10.218, 5.971], [0.664, 5.128, 5.79], [2.115, 6.365, 8.488], [6.062, 6.389, 8.178], [7.219, 2.482, 16.271], [2.249, 4.91, 6.032], [8.604, 1.15, 8.264], [9.87, 1.815, 5.807], [3.099, 0.458, 9.813], [10.439, 8.895, 10.157], [9.07, 6.687, 10.502], [9.361, 3.34, 5.469], [0.924, 1.578, 5.342], [7.606, 2.42, 8.079], [9.434, 7.773, 7.987], [8.337, 8.736, 5.669], [9.978, 7.491, 9.438], [4.711, 6.505, 7.318], [2.152, 1.456, 15.11], [7.852, 10.403, 7.583], [9.21, 10.253, 12.107], [9.651, 4.77, 6.213], [9.295, 4.494, 7.786], [0.692, 6.468, 9.228], [6.132, 10.405, 5.626], [3.072, 6.178, 5.383], [6.996, 5.804, 11.77], [4.128, 8.732, 5.853], [7.008, 7.414, 7.403], [8.808, 6.131, 5.879], [6.715, 4.896, 8.167], [2.352, 7.602, 7.449], [2.82, 9.103, 15.027], [8.712, 0.802, 5.227], [2.934, 2.626, 11.053], [2.51, 1.845, 7.538], [9.002, 0.722, 9.755], [6.809, 8.484, 11.579], [9.415, 5.005, 12.403], [8.119, 2.214, 23.661], [2.996, 7.374, 19.511], [8.063, 10.966, 19.573], [6.599, 5.117, 16.243], [4.14, 7.602, 17.94], [8.089, 3.965, 21.707], [0.305, 8.664, 14.327], [1.578, 1.522, 18.576], [0.434, 9.2, 23.734], [6.967, 9.168, 19.726], [6.808, 5.333, 19.538], [1.81, 6.076, 18.639], [4.244, 5.702, 22.191], [8.123, 9.207, 23.67], [8.086, 10.954, 21.715], [9.272, 7.645, 18.022], [5.363, 3.956, 21.894], [2.873, 2.207, 23.673], [8.092, 7.465, 21.705], [4.214, 10.912, 18.02], [0.119, 7.459, 21.905], [5.236, 3.994, 19.584], [9.773, 1.678, 15.824], [9.332, 5.685, 20.071], [2.875, 9.198, 23.661], [6.833, 7.456, 23.287], [9.288, 10.751, 17.993], [9.499, 5.711, 22.192], [8.656, 4.343, 14.862], [6.618, 7.43, 17.88], [6.828, 3.96, 23.287], [2.84, 7.436, 21.713], [7.917, 7.253, 19.45], [2.95, 10.96, 19.552], [9.499, 9.206, 22.204], [2.834, 10.959, 21.716], [2.834, 3.947, 21.707], [2.873, 5.694, 23.667], [9.5, 2.208, 22.199], [0.432, 2.209, 23.729], [0.43, 5.708, 23.725], [6.831, 10.958, 23.295], [5.495, 9.198, 18.32], [1.484, 3.917, 16.767], [0.111, 3.958, 21.908], [1.584, 10.954, 23.304], [5.684, 9.204, 23.719], [0.112, 10.956, 21.921], [8.36, 3.965, 19.507], [5.37, 6.732, 16.341], [5.678, 5.707, 23.716], [6.788, 10.915, 17.82], [8.12, 5.715, 23.658], [0.026, 9.141, 18.315], [5.388, 1.904, 17.168], [8.733, 4.192, 17.545], [6.76, 2.602, 19.357], [1.583, 7.45, 23.298], [3.72, 10.735, 14.391], [1.775, 9.123, 19.307], [4.242, 2.208, 22.197], [9.464, 9.375, 20.084], [5.68, 2.213, 23.72], [9.316, 2.212, 20.063], [4.203, 9.221, 20.04], [4.251, 9.202, 22.194], [1.037, 1.931, 16.634], [5.358, 10.957, 21.91], [3.98, 2.258, 20.114], [1.583, 3.954, 23.296], [5.365, 7.452, 21.896], [4.079, 5.636, 20.098], [4.588, 3.6, 17.803], [0.719, 7.081, 12.464], [0.109, 0.714, 13.721], [0.356, 5.664, 14.427], [3.586, 5.856, 15.857], [7.817, 9.899, 15.314], [6.612, 7.545, 14.847], [1.648, 3.856, 19.54], [1.983, 5.786, 16.795], [5.559, 9.958, 13.834], [8.281, 0.799, 16.454], [4.716, 1.649, 15.402], [6.822, 0.23, 11.814], [9.054, 7.107, 15.584], [5.527, 2.167, 11.498], [2.613, 4.023, 14.125], [0.858, 9.992, 16.593]]}, "run_times": ["melt and quench of 2 cells with the learned potential PET-MAD, 64 runs (161 atoms): 2,079 to 7,228 s each on 4 vCPUs (AMD EPYC, Intel Xeon).", "r²SCAN relaxation, 128 runs (161 atoms): 100 to 903 s each on 16 vCPUs (AMD EPYC, Intel Xeon).", "HSE06 single point, 4 runs (161 atoms): 386 to 603 s each on 16 vCPUs (AMD EPYC)."]}